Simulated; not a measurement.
{"formula": "MoFeP", "space_group": "P-62m", "property": "magnetic ground state among collinear orders", "method": {"name": "r²SCAN", "program": "dft", "known_error": "On metals of V to Ni other than oxides and halides in our tests, it told rightly whether a magnet has a net moment or is an antiferromagnet in 82 of 96, made strong magnets' net moments 14% too large on average, and gave moments to 13 of 22 that have no magnetic order. Its competing phases and elements may have used any of our builds. Put on one zero, their energies agreed within 0.13 meV per atom in nine of ten, but about one magnetic run in fifty ended in another state."}, "notes": ["The moments are spins alone, and a site's is that within a sphere whose radius is about 0.4 of its atom's shortest bond.", "r²SCAN puts the magnetic metals Cr, Fe and Co too low in energy beside many of their compounds, so one that has been made can seem unstable, most of all where that element is among its competing phases.", "Plain r²SCAN's moments in the antiferromagnetic metals that we tested were about right where the measured ones are large, but 1 to 2 μB too high where those are about 2 μB or less. Plain r²SCAN also gives moments, small or large, to many metals that have no magnetic order."], "caution": "Some of these results are doubtful; see the notes after them.", "structure": {"cell": {"a": 5.81, "c": 3.758}, "sites": [["Mo", "3f", 0.4186, 0, 0], ["Fe", "3g", 0.751, 0, 0.5], ["P", "1a", 0, 0, 0], ["P", "2d", "1/3", "2/3", 0.5]], "relaxed_in": "r²SCAN", "starting_structure": "a calculated one from the Open Quantum Materials Database"}, "values": {"magnetic_order": "antiferromagnetic", "kind_of_order_is_decided_in_this_method": true, "net_moment_μB_per_formula_unit": 0.0, "site_moments_μB": {"Mo": [0.1, -0.1, 0.07, -0.07], "Fe": [1.76, -1.76, 1.55, -1.55]}, "list_of_orders": [{"order": "the ground state's order (spins opposed in none of the Fe–Fe pairs at 3.74 Å and 2/3 at 3.82 Å)", "energy_meV_per_magnetic_atom": -40}, {"order": "spins opposed in all of the Fe–Fe pairs at 3.74 Å and 2/3 at 3.82 Å", "energy_meV_per_magnetic_atom": -28}, {"order": "spins opposed in all of the Fe–Fe pairs at 3.74 Å and none at 3.82 Å", "energy_meV_per_magnetic_atom": -18.8}, {"order": "parallel spins (1.0 μB on Fe)", "energy_meV_per_magnetic_atom": 0}]}, "ground_state": {"method": "r²SCAN", "program": "dft", "energy_above_hull_meV_per_atom": 39}, "notes_on_the_results": {"notes": ["By their coarse meshes of k-points, the list's energies can be several meV off.", "Another structure of this formula, one from the Materials Project in space group Pnma, lies 23 meV per atom below the crystal.", "Spins are parallel out to 3.76 Å, and opposed in 2/3 of the Fe–Fe pairs at 3.85 Å and in none at 4.52 Å. The spins form (100) layers 1.2 to 2.5 Å apart, three up and three down.", "This is the lowest state found from 16 collinear starts. The list's distances and energies, per Fe, are from rougher runs with fewer k-points, on the structure relaxed from parallel spins. With the two compared states relaxed and with the full k-points, this state lies 51 meV per Fe below parallel spins. The list leaves out the state without moments, which lies at +52.", "By our own fit to the orders' energies, the couplings compete. So a non-collinear order, which this search leaves out, is likely to be lower.", "In its magnetic order, a distortion strains the crystal by up to 0.5% and shifts atoms by up to 0.02 Å, which is averaged out in the structure that is given."]}}